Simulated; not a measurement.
{"title": "NF₂• taking H from (*Si)₃SiH, on Si(111), with one H on each top Si atom", "sort": "abstraction by a radical", "process": "chemical etching, by neutral molecules or atoms in a vacuum, with no ions, light or solvent", "equation": "(*Si)₃SiH + NF₂(g) → (*Si)₃Si• + NHF₂(g)", "notation": "A star marks an atom that is bound to the rest of the solid, a dot a dangling bond, and (g) one molecule or atom in the gas.", "surface": "Si(111), with one H on each top Si atom.", "molecules": ["NF₂, nitrogen difluoride"], "series": [{"series": "A radical takes an atom from the surface (the surface: Si(111), with one H on each top Si atom; the site: 1; the bond: to H; the atom's end groups: H; the atom's bonds to the solid: 3)", "what_changes": "the etchant", "here": "NF₂"}, {"series": "A radical takes an atom from the surface (the etchant: NF₂; the atom's end groups: H; the atom's bonds to the solid: 3; the kind of bond: an end group's)", "what_changes": "the surface and its site", "here": "Si(111), with one H on each top Si atom; site 1; (*Si)₃SiH; bond to H"}], "method": {"slab": "The slab was cut from the bulk crystal, with 3 bilayers and an H-capped back. The lowest bilayer and its H are held. For this record DFT relaxed all but the 27 held atoms of the slab's 72 (Si₅₄H₁₈), in a periodic cell of 11.53 by 11.53 Å at 120° (1.15 nm²) that is 25 Å high. The cell's sides and the held atoms' places were set beforehand, with our DFT code, another plane-wave PAW code.", "dft": "Plane-wave PAW DFT in VASP 6.6.1, with a cutoff of 500 eV, a 2×2 mesh of k-points shifted from Γ by 0.5 and 0.5 of a step, Gaussian smearing of 0.01 eV and a dipole correction. Each gas is one molecule in a box, at the same cutoff. The PAW datasets are VASP's F_GW_new, H_GW, N_GW_new and Si, whose projectors are applied in real space on slabs. Structures were converged on r²SCAN+rVV10's own forces, to 0.03 eV/Å unless a doubt says otherwise, by our optimiser, in which a learned potential only chooses the next point. Each energy is then a single point from a fresh start, with its total moment held at a whole number. Where a closed shell on a slab had orbitals that polarise easily, or a narrow gap, a start with opposed moments was tried too, and a triplet if that won, if the gap was narrow or, in r²SCAN+rVV10, if one atom had filled and empty levels close together. A molecule with a small gap was tried at other total moments. Other methods began from r²SCAN+rVV10's moments, and on a slab kept an open shell's total. The lowest state is given, and that search can miss a lower one. The values in HSE06-D3(BJ), rev-vdW-DF2 and RPBE are such single points on r²SCAN+rVV10's structures, and not those methods' own minima or saddles. RPBE has no dispersion term, so can put a state that dispersion binds, as it does a large adsorbed molecule, far too high. Short launches in RPBE start each run, seed its spins, and print the charges of r²SCAN+rVV10's orbitals, which they then hold still. Their energies and forces, of which VASP can warn, aren't used. HSE06's exact exchange is on VASP's coarser grid (PRECFOCK = Fast), which by an estimate puts about 1% of such cases off by 0.02 to 0.05 eV, or over 10% of a small value.", "search": "Paths were searched with the potential PET-MAD (PET-MAD-S 1.6, learned from r²SCAN without spin), with D3(BJ) added. From 1 choice of reacting atoms it relaxed 106 poses with the bonds half made, tried to climb from 12 of them to saddles, and drove the bonds from 10 other starts, and found 20 paths, repeats included. 3 of the lowest paths were then tried in DFT. The record gives one that runs downhill from the gas if there is one, and otherwise the lowest, preferring those without side reactions. Each saddle has a negative curvature in DFT, and was followed down on both sides. A lower path, or another reaction altogether, may exist. Any barrier between the gas and the path's start wasn't searched for in DFT. Beside those counts, a second search from 32 new starts, with another learned potential, offered DFT one further path. The lowest product was also sought by a second search, from new starts.", "clusters": "A value “on a cluster” is the slab's in HSE06-D3(BJ), plus the named method's less HSE06-D3(BJ)'s on H10F2NSi4, which is cut from each structure around the reacting atoms, with H on its 9 cut bonds. A gas is its own cluster. Those runs are PySCF's, all-electron and scalar-relativistic (X2C), with density fitting and no counterpoise correction. The functionals are in x2c-TZVPPall with added diffuse functions, and the VV10 and rVV10 terms are evaluated on densities that were converged without them. CCSD(T) is on restricted Hartree–Fock orbitals in x2c-TZVPPall, with a frozen core, and without the empty natural orbitals that MP2 and HSE06 hardly fill. MP2 adds those orbitals and the step to x2c-QZVPPall with diffuse functions, without extrapolating. Whatever the cluster leaves out, such as most of a molecule's binding by dispersion, stays the hybrid's. As a test of the cut, the change from r²SCAN+rVV10 to HSE06-D3(BJ) in the barrier differs by 0.01 eV between cluster and slab, or 4% of that value. In six steps of deposition, ωB97M-V's values on a cluster lay a mean 0.07 eV (6%) from its values on the whole slab in our DFT code, mostly binding more, and 0.19 eV (25%) for one adsorption.", "zero_point_terms": "They are harmonic, from the vibrations of 8 atoms at and around the reacting bonds, with all the others held. DFT's are from central differences of 0.03 Å, which soften the turning of an X–H, so that a free H₂'s or HF's reads up to about 200i cm⁻¹. "}, "known_errors": ["For five abstractions of H from silanes and germane by H or Br atoms in the gas, whose measured activation energies are 0.03 to 0.22 eV, r²SCAN+rVV10 and HSE06-D3(BJ) gave no barrier, and CCSD(T) on r²SCAN+rVV10's paths was 67% too low, so all missed our mark. These checks, and any counts of repeated searches, are from calculations in our DFT code, another code. The quickest 26 of 28 steps that were searched afresh in both codes had the same sort of outcome, though in one a search found only a part of the path. Their r²SCAN+rVV10 barriers and other energies differed by a mean 0.018 eV (under 2%), and by at most 0.05 eV but for two reaction energies (0.13 and 0.28 eV), whose searches probably found different products. The other 2 weren't compared.", "In a random 44 steps with a whole barrier, a harder search from another seed moved that by a mean 0.04 eV (3%), and lowered no highest saddle by over 0.05 eV, but in two it found only a barrier 0.3 or 0.5 eV (5 or 48%) higher. Of eight with a partial or stray path, it lowered one by 1.05 eV (75% of those barriers' mean). Of 11 with no barrier, it gave a saddle in one. ", "Energies are electronic ones, extrapolated to no smearing, with no zero-point, thermal or entropy terms and no spin–orbit coupling. They hold for this slab and coverage, and the slab's size wasn't varied for this case."], "doubts": ["Semilocal DFT spreads an unpaired electron too widely, which usually lowers a radical's barriers, and can remove them."], "reacting_bonds": {"mechanism_searched": "The radical takes H from Si, and leaves with it.", "site_and_mechanism": "directly", "bonds_to_form": ["N73–H64"], "bonds_to_break": ["Si46–H64"]}, "outcome": "One saddle was found on the path.", "values": [{"quantity": "barrier", "definition": "The energy of the saddle less that of intermediate 1.", "eV": {"r²SCAN+rVV10": 0.41, "CCSD(T) on a cluster": 0.71, "HSE06-D3(BJ)": 0.51, "rev-vdW-DF2": 0.27, "RPBE": 0.43, "ωB97M-V on a cluster": 0.69}, "agreement": "The slab's 3 methods with dispersion span 0.24 eV, or 59% of r²SCAN+rVV10's value.", "zero_point_term_to_add_eV": {"r²SCAN+rVV10": -0.05}}, {"quantity": "saddle's energy from the gas", "definition": "The energy of the saddle less that of the reactants apart. It's negative where the saddle lies below the gas's level.", "eV": {"r²SCAN+rVV10": 0.29, "CCSD(T) on a cluster": 0.62, "HSE06-D3(BJ)": 0.42, "rev-vdW-DF2": 0.17, "RPBE": 0.5, "ωB97M-V on a cluster": 0.59}, "agreement": "The slab's 3 methods with dispersion agree on the sign, and span 0.25 eV, or 86% of r²SCAN+rVV10's value. RPBE, without dispersion, has the same sign as r²SCAN+rVV10.", "zero_point_term_to_add_eV": {"r²SCAN+rVV10": -0.04}}, {"quantity": "reverse barrier", "definition": "The energy of the saddle less that of the path's end.", "eV": {"r²SCAN+rVV10": 0.28, "CCSD(T) on a cluster": 0.65, "HSE06-D3(BJ)": 0.49, "rev-vdW-DF2": 0.25, "RPBE": 0.29, "ωB97M-V on a cluster": 0.61}, "agreement": "The slab's 3 methods with dispersion span 0.24 eV, or 86% of r²SCAN+rVV10's value.", "zero_point_term_to_add_eV": {"r²SCAN+rVV10": -0.19}}, {"quantity": "largest rise", "definition": "Each method's own largest rise from one state to a later one, between the reactants and the products, among the states that it calculated. In r²SCAN+rVV10 it's from intermediate 1 to the saddle.", "eV": {"r²SCAN+rVV10": 0.41, "CCSD(T) on a cluster": 0.71, "HSE06-D3(BJ)": 0.51, "rev-vdW-DF2": 0.27, "RPBE": 0.5, "ωB97M-V on a cluster": 0.69}, "agreement": "The slab's 3 methods with dispersion span 0.24 eV, or 59% of r²SCAN+rVV10's value.", "zero_point_term_to_add_eV": {"r²SCAN+rVV10": -0.05}}, {"quantity": "adsorption energy", "definition": "The energy of intermediate 1 less that of the reactants apart. It's negative where the gas binds, before it reacts. Only places near the reacting sites were searched.", "eV": {"r²SCAN+rVV10": -0.11, "CCSD(T) on a cluster": -0.09, "HSE06-D3(BJ)": -0.09, "rev-vdW-DF2": -0.11, "RPBE": 0.07, "ωB97M-V on a cluster": -0.1}, "agreement": "The slab's 3 methods with dispersion agree on the sign, and span 0.02 eV, or 18% of r²SCAN+rVV10's value. RPBE, without dispersion, has the opposite sign to r²SCAN+rVV10.", "zero_point_term_to_add_eV": {"r²SCAN+rVV10": 0.02}}, {"quantity": "reaction energy", "definition": "The energy of the products apart less that of the reactants apart. It's negative where the step releases energy. The surface after was relaxed from this path's end, and may not be in its lowest form.", "eV": {"r²SCAN+rVV10": 0.26, "CCSD(T) on a cluster": 0.13, "HSE06-D3(BJ)": 0.13, "rev-vdW-DF2": 0.15, "RPBE": 0.17, "ωB97M-V on a cluster": 0.15}, "agreement": "The slab's 3 methods with dispersion agree on the sign, and span 0.13 eV, or 50% of r²SCAN+rVV10's value. RPBE, without dispersion, has the same sign as r²SCAN+rVV10.", "zero_point_term_to_add_eV": {"r²SCAN+rVV10": 0.15}}, {"quantity": "reaction energy before anything leaves", "definition": "The energy of the path's end less that of the reactants apart.", "eV": {"r²SCAN+rVV10": 0.01, "CCSD(T) on a cluster": -0.03, "HSE06-D3(BJ)": -0.08, "rev-vdW-DF2": -0.09, "RPBE": 0.21, "ωB97M-V on a cluster": -0.01}, "agreement": "The slab's 3 methods with dispersion lie on both sides of zero, and span 0.10 eV.", "zero_point_term_to_add_eV": {"r²SCAN+rVV10": 0.15}}, {"quantity": "desorption energy of what leaves", "definition": "The energy of the products apart less that of the path's end. It includes the surface's relaxation afterwards, and no barrier to it was searched for.", "eV": {"r²SCAN+rVV10": 0.24, "CCSD(T) on a cluster": 0.16, "HSE06-D3(BJ)": 0.21, "rev-vdW-DF2": 0.24, "RPBE": -0.04, "ωB97M-V on a cluster": 0.16}, "agreement": "The slab's 3 methods with dispersion agree on the sign, and span 0.03 eV, or 12% of r²SCAN+rVV10's value. RPBE, without dispersion, has the opposite sign to r²SCAN+rVV10.", "zero_point_term_to_add_eV": {"r²SCAN+rVV10": 0.0}}], "rate_constants": {"about": "log₁₀ of rates in s⁻¹ over one saddle at one site, by harmonic transition-state theory. Each takes its method's energies, and r²SCAN+rVV10's quantum vibrations of the atoms that the zero-point terms cover, with those under 50 cm⁻¹ raised to that. The spread is that of the methods with dispersion. It isn't the whole error, since tunnelling, other paths, anharmonic motion and the other atoms' entropy are left out. None is given where a barrier is too low for the theory, or from a molecule that the method binds by under 3kT. They haven't been checked against measurements, and aren't rates of growth or etching.", "tables": [{"of": "From the gas over the saddle. It's for a free site and an ideal gas at 1 Torr, and holds while adsorbed molecules mostly desorb again. None is given where they would mostly fill the site.", "rates": [{"celsius": 25, "log10_per_second": {"r²SCAN+rVV10": -2.7, "CCSD(T) on a cluster": -8.2, "HSE06-D3(BJ)": -4.8, "rev-vdW-DF2": -0.5, "RPBE": -6.2, "ωB97M-V on a cluster": -7.8}, "spread_in_decades": 7.7}, {"celsius": 250, "log10_per_second": {"r²SCAN+rVV10": -0.4, "CCSD(T) on a cluster": -3.6, "HSE06-D3(BJ)": -1.6, "rev-vdW-DF2": 0.8, "RPBE": -2.4, "ωB97M-V on a cluster": -3.3}, "spread_in_decades": 4.4}, {"celsius": 600, "log10_per_second": {"r²SCAN+rVV10": 1.0, "CCSD(T) on a cluster": -0.9, "HSE06-D3(BJ)": 0.2, "rev-vdW-DF2": 1.7, "RPBE": -0.2, "ωB97M-V on a cluster": -0.8}, "spread_in_decades": 2.6}]}, {"of": "From intermediate 1 over the saddle. The molecule can desorb instead, so this doesn't rank gases by how readily they react.", "rates": [{"celsius": 25, "log10_per_second": {"r²SCAN+rVV10": 5.9, "CCSD(T) on a cluster": null, "HSE06-D3(BJ)": 4.1, "rev-vdW-DF2": 8.1, "RPBE": null, "ωB97M-V on a cluster": 1.1}}]}, {"of": "Backwards from the path's end over the saddle. The molecule can desorb instead, so this doesn't rank gases by how readily they react.", "rates": [{"celsius": 25, "log10_per_second": {"r²SCAN+rVV10": 10.3, "CCSD(T) on a cluster": 3.9, "HSE06-D3(BJ)": 6.6, "rev-vdW-DF2": 10.7, "RPBE": null, "ωB97M-V on a cluster": 4.7}, "spread_in_decades": 6.8}, {"celsius": 250, "log10_per_second": {"r²SCAN+rVV10": 11.0, "CCSD(T) on a cluster": 7.4, "HSE06-D3(BJ)": 9.0, "rev-vdW-DF2": 11.3, "RPBE": null, "ωB97M-V on a cluster": 7.9}, "spread_in_decades": 3.9}, {"celsius": 600, "log10_per_second": {"r²SCAN+rVV10": 11.6, "CCSD(T) on a cluster": null, "HSE06-D3(BJ)": null, "rev-vdW-DF2": 11.7, "RPBE": null, "ωB97M-V on a cluster": null}}]}]}, "notes": ["Where two minima follow each other on the path, the saddle between them wasn't located. They can differ in conformation or in bonding.", "A separate search over sites and conformers found no product of this equation alone that lies more than 0.05 eV below this path's.", "In the potential, 6 of the 20 paths that were found reached the product with no saddle.", "DFT's first search ran out of steps or time with its best path's top at +0.29 eV from the reactants apart in r²SCAN+rVV10. It then tried the proposed paths whose lower saddles it had converged but not followed. That gave a path whose saddles and end reach +0.29 eV, and whose reaction energy, with any further reactions, is +0.25 eV. It was less sound or not clearly better, so this record gives the first. The first's reaction energy is +0.26 eV."], "states": {"about": "All of these are r²SCAN+rVV10's, unless a key names another method. An atom's number is its place in the cell, and a bonded neighbour is any atom within about 1.3 times the sum of the covalent radii, which at a saddle can be a mere contact. Energies count from the surface before the step, with any arriving gas far away. An imaginary wavenumber is from DFT's curvature along a direction that the optimiser's model gave, so its size is roughly a lower limit. Stiff vibrations are the harmonic ones above 1300 cm⁻¹, of the atoms around the reacting bonds alone. An atom's moment is that within its Voronoi cell. A slab's gap and edges are those of the whole thin slab at its k-points, surface states and underside included, so they aren't the material's own. Those points omit Γ, so they can overstate even the slab's gap, and serve only to compare states. Where a molecule has no bound empty level, its LUMO is a state of its box. The dipole is the whole cell's, and is positive where its positive end is on top. Bader's charges are left out where their basins were doubtful, and on a slab with covalent bonds between like atoms, where their signs can mislead. Hirshfeld's are on another scale, and are usually several times smaller. ", "in_order": [{"state": "the surface before the step", "is": "a minimum", "lengths_Å": {"Si46–H64": 1.5}, "stiff_vibrations_per_cm": [2146], "bonded_neighbours_Å": {"Si46": "H64 1.50, Si37 2.35, Si45 2.35, Si43 2.35", "H64": "Si46 1.50"}, "hirshfeld_charges_e": {"Si46": 0.06, "H64": -0.07}, "gap_eV": {"r²SCAN+rVV10": 1.43, "HSE06-D3(BJ)": 1.85}, "band_edges_from_the_vacuum_eV": {"r²SCAN+rVV10": {"highest_filled": -5.05, "lowest_empty": -3.62}, "HSE06-D3(BJ)": {"highest_filled": -5.27, "lowest_empty": -3.42}}, "dipole_e_Å": 0.0}, {"state": "the arriving gas", "is": "a molecule of NF₂", "bonded_neighbours_Å": {"N73": "F74 1.36, F75 1.36"}, "hirshfeld_charges_e": {"N73": 0.12}, "moments_muB": {"molecule": 1.0, "N73": 0.79}, "homo_lumo_gap_eV": {"r²SCAN+rVV10": 3.42, "HSE06-D3(BJ)": 5.02}}, {"state": "the path's start", "is": "a minimum", "energy_eV": -0.11, "lengths_Å": {"N73–H64": 2.84, "Si46–H64": 1.49}}, {"state": "intermediate 1", "is": "a minimum", "energy_eV": -0.11, "lengths_Å": {"N73–H64": 2.77, "Si46–H64": 1.49}, "stiff_vibrations_per_cm": [2158], "bonded_neighbours_Å": {"Si46": "H64 1.49, Si37 2.34, Si45 2.35, Si43 2.35", "H64": "Si46 1.49", "N73": "F75 1.36, F74 1.36"}, "hirshfeld_charges_e": {"Si46": 0.06, "H64": -0.08, "N73": 0.13}, "moments_muB": {"cell": 1.0, "N73": 0.79}, "gap_eV": {"r²SCAN+rVV10": 0.98, "HSE06-D3(BJ)": 1.65}, "dipole_e_Å": 0.02}, {"state": "the saddle", "is": "a saddle", "energy_eV": 0.29, "lengths_Å": {"N73–H64": 1.37, "Si46–H64": 1.7}, "angles_deg": {"Si46–H64–N73": 167}, "imaginary_wavenumber_per_cm": 1329, "bonded_neighbours_Å": {"Si46": "H64 1.70, Si37 2.34, Si45 2.34, Si43 2.34", "H64": "Si46 1.70", "N73": "F75 1.39, F74 1.39"}, "hirshfeld_charges_e": {"Si46": 0.04, "H64": -0.03, "N73": 0.1}, "moments_muB": {"cell": 1.0, "N73": 0.43, "Si46": 0.21}, "gap_eV": {"r²SCAN+rVV10": 0.79, "HSE06-D3(BJ)": 1.26}, "dipole_e_Å": -0.18}, {"state": "the path's end", "is": "a minimum", "energy_eV": 0.01, "lengths_Å": {"N73–H64": 1.05, "Si46–H64": 2.53}, "stiff_vibrations_per_cm": [1343, 1459, 2985], "bonded_neighbours_Å": {"Si46": "Si37 2.33, Si45 2.33, Si43 2.33", "H64": "N73 1.05", "N73": "H64 1.05, F75 1.41, F74 1.41"}, "hirshfeld_charges_e": {"Si46": 0.02, "H64": 0.07, "N73": 0.05}, "moments_muB": {"cell": 1.0, "Si46": 0.51, "H64": 0.13}, "gap_eV": {"r²SCAN+rVV10": 0.93, "HSE06-D3(BJ)": 1.31}, "dipole_e_Å": -0.24}, {"state": "the surface after the step", "is": "a minimum", "bonded_neighbours_Å": {"Si46": "Si37 2.33, Si45 2.33, Si43 2.33"}, "hirshfeld_charges_e": {"Si46": 0.02}, "moments_muB": {"cell": 1.0, "Si46": 0.67}, "gap_eV": {"r²SCAN+rVV10": 1.1, "HSE06-D3(BJ)": 1.5}, "band_edges_from_the_vacuum_eV": {"r²SCAN+rVV10": {"highest_filled": -5.06, "lowest_empty": -3.96}, "HSE06-D3(BJ)": {"highest_filled": -5.3, "lowest_empty": -3.8}}, "dipole_e_Å": 0.0}, {"state": "the leaving gas", "is": "a molecule of NHF₂", "lengths_Å": {"N73–H64": 1.03}, "stiff_vibrations_per_cm": [1336, 1450, 3296], "bonded_neighbours_Å": {"H64": "N73 1.03", "N73": "H64 1.03, F74 1.40, F75 1.40"}, "hirshfeld_charges_e": {"H64": 0.13, "N73": 0.05}, "homo_lumo_gap_eV": {"r²SCAN+rVV10": 6.85, "HSE06-D3(BJ)": 8.13}}]}, "structures": {"about": "Positions in Å of the reacting groups and the atoms that hold them, with the vacuum along +z. The minima and saddles are r²SCAN+rVV10's. The slab is periodic in its plane, so two bonded atoms may be printed a cell apart.", "the path's start": "Si37 5.77 5.55 13.77; Si43 1.92 5.55 13.76; Si45 3.84 2.21 13.76; Si46 3.84 4.43 14.52; H64 3.83 4.41 16.01; N73 4.86 6.02 18.10; F74 4.41 4.93 18.75; F75 3.72 6.71 17.80", "the saddle": "Si37 5.78 5.55 13.76; Si43 1.92 5.55 13.77; Si45 3.84 2.21 13.77; Si46 3.85 4.44 14.47; H64 3.81 4.43 16.17; N73 3.48 4.43 17.50; F74 2.59 3.36 17.50; F75 2.64 5.53 17.52", "the path's end": "Si37 5.78 5.56 13.76; Si43 1.91 5.56 13.78; Si45 3.84 2.20 13.77; Si46 3.85 4.44 14.42; H64 3.63 4.47 16.93; N73 3.08 4.40 17.82; F74 2.24 3.33 17.47; F75 2.25 5.52 17.66"}, "run_times": ["search for the step's paths with the learned potential PET-MAD and D3(BJ) (75 atoms): 541 s on 16 vCPUs (AMD EPYC).", "starts for a second search with the learned potential PET-MAD and D3(BJ) (75 atoms): 101 s on 8 vCPUs (Intel Xeon).", "searches for saddles and their ends with a learned potential, and not DFT (75 atoms): 13 s on one shared H100.", "single points on a second search's paths with the learned potential PET-MAD and D3(BJ) (75 atoms): 41 s on 4 vCPUs (AMD EPYC).", "search for the lowest product with the learned potential PET-MAD and D3(BJ) (75 atoms): 91 s on 16 vCPUs (AMD EPYC).", "first guesses at the step's saddles with the learned potential PET-MAD and D3(BJ) (75 atoms): 220 s on 16 vCPUs (AMD EPYC).", "relaxations with a learned potential, and not DFT (71 atoms): 4 s on one shared H100.", "checks of the proposed structures with the learned potential PET-MAD and D3(BJ) (75 atoms): 28 s on 8 vCPUs (AMD EPYC).", "single points of a molecule or a capped cluster in HSE06-D3(BJ), ωB97M-V, r²SCAN+rVV10, in a triple-zeta basis, in PySCF, 7 runs (3 to 17 atoms): 21 to 323 s each on 8 vCPUs (AMD EPYC, Intel Xeon).", "CCSD(T) of a molecule or a capped cluster in a triple-zeta basis, with MP2 in a quadruple-zeta one, in PySCF, 3 runs (3 to 14 atoms): 18 to 55 s each on 8 vCPUs (Intel Xeon).", "CCSD(T) of a molecule or a capped cluster in a triple-zeta basis, with MP2 in a quadruple-zeta one, in PySCF, 4 runs (13 to 17 atoms): 180 to 2,167 s each on 16 vCPUs (AMD EPYC, Intel Xeon)."]}